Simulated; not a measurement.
{"formula": "YPt2Ga2", "space_group": "I4/mmm", "property": "relaxed structure and formation energy", "method": {"name": "r²SCAN", "program": "our DFT code", "known_error": "On alloys and other crystals with few anions or none in our tests, it missed measured formation enthalpies by 0.05 eV per atom and volumes by 1.5% on average. Its competing phases and elements may have used any of our builds. Put on one zero, their energies agreed within 0.13 meV per atom in nine of ten, but about one magnetic run in fifty ended in another state."}, "notes": ["A learned potential took the relaxation's first steps, and DFT finished it. No distortion of lower symmetry was looked for, except any that an order of spins or orbitals brings, so the crystal may be unstable against one.", "The values with spin–orbit coupling rest on a further run, with no atom moved. All the others leave it out. In our tests on six compounds, our DFT code and VASP differed by 0.01 eV per atom on average in the coupling's effect on the formation energy.", "The hull is built from a list of measured and predicted phases of these elements, in the same method. Most of those were relaxed by a learned potential and then loosely by DFT, which in a few left the potential's cell as it was.", "In our tests the cohesive energies of 22 transition metals missed by 0.4 eV per atom on average, and a compound carries its elements' errors in proportion.", "The states at the Fermi level are averaged over about 0.1 eV.", "The formation energy is relative to hcp Y (ferromagnetic in r²SCAN, unlike the real metal; the moments lower that metal by about 40 meV per Y atom), fcc Pt and α-Ga."], "values": {"formation_energy_eV_per_atom": -0.998, "energy_above_hull_meV_per_atom": 55, "cohesive_energy_eV_per_atom": 5.23, "band_gap_eV": 0.0, "states_at_fermi_level_per_eV_per_atom": 0.5, "unenhanced_sommerfeld_coefficient_mJ_per_K2_per_mol_of_atoms": 1.17, "density_g_per_cm3": 11.05, "volume_Å3_per_atom": 18.58, "magnetic_order": "none", "formation_energy_with_spin_orbit_eV_per_atom": -0.981, "band_gap_with_spin_orbit_eV": 0.0, "states_at_fermi_level_with_spin_orbit_per_eV_per_atom": 0.51, "dimensions_of_bonding": 3, "is_polar": false, "nearest_neighbours_Å": {"Pt–Ga": 2.54, "Y–Pt": 3.13}, "neighbours": {"Y": "8 Pt at 3.13 Å and 8 Ga at 3.53 Å", "Pt": "4 Ga at 2.54 Å, 1 Pt at 2.67 Å and 4 Y at 3.13 Å", "Ga": "4 Pt at 2.54 Å, 4 Ga at 2.83 Å and 4 Y at 3.53 Å"}, "shortest_distances_of_other_pairs_Å": {"Y–Y": 4.0}, "lowest_mixture_of_other_formulas": [{"formula": "Y4Pt7Ga6", "space_group": "Im-3m", "share_of_atoms": 0.85, "formation_energy_eV_per_atom": -1.127, "structure_is_from": "our own calculations"}, {"formula": "PtGa2", "space_group": "Fm-3m", "share_of_atoms": 0.15, "formation_energy_eV_per_atom": -0.63, "structure_is_from": "the Materials Project"}], "energy_above_that_mixture_meV_per_atom": 55}, "structure": {"cell": {"a": 3.999, "c": 11.622}, "sites": [["Y", "2a", 0, 0, 0], ["Pt", "4e", 0, 0, 0.385], ["Ga", "4d", 0, 0.5, 0.25]], "relaxed_in": "r²SCAN", "before_relaxation": {"source": "a calculated one from the Alexandria database", "space_group": "I4/mmm", "cell": {"a": 3.995, "c": 11.898}, "sites": [["Y", "2a", 0, 0, 0], ["Pt", "4e", 0, 0, 0.3868], ["Ga", "4d", 0, 0.5, 0.25]]}}, "notes_on_the_results": {"notes": ["Another structure of this formula, one from Alexandria in space group P4/nmm, lies 49 meV per atom below the crystal. That structure has a formation energy of −1.047 eV per atom and 18.2 Å³ per atom, and is listed with 10 atoms in its primitive cell. On its own mesh of k-points, that structure's gap is zero in r²SCAN.", "No lower state came from starting with parallel spins."]}, "run_times": {"relaxation_and_ground_state": ["The learned potential PET-MAD, first guess at the structure, which DFT may not use (5 atoms): 14 s on 4 vCPUs (AMD EPYC).", "Our DFT code, r²SCAN single point, 5 runs (5 atoms): from 3 s (400 k-points, light settings) to 7 s (100 k-points, spin-polarised) on 4 vCPUs (AMD EPYC), summing to 23 s.", "Our DFT code, r²SCAN relaxation (5 atoms, 400 k-points, 6 steps): 15 s on 4 vCPUs (AMD EPYC).", "Our DFT code, r²SCAN single point with band energies (5 atoms, 512 k-points, bands at 210 k-points): 6 s on 4 vCPUs (AMD EPYC).", "Our DFT code, r²SCAN single point with density of states (5 atoms, 243 k-points, 1,944-point k-mesh for the density of states): 13 s on 4 vCPUs (Intel Xeon).", "Our DFT code, r²SCAN+SOC single point with density of states (5 atoms, 243 k-points, 1,944-point k-mesh for the density of states): 12 s on 16 vCPUs (AMD EPYC).", "Together these used 7.9 vCPU-minutes."]}}